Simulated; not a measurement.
{"step": "CHCHCC* → C2H2* + C2*", "face": "Mo(111)", "about": "Part of a network of reactions for the thermal atomic layer deposition of Mo on itself. The slab was cut from the crystal at rev-vdW-DF2's lattice (a = 3.149 Å), and is 9.7 Å thick, with its lowest 50% of atoms held. In rev-vdW-DF2 its surface energy is 8% above that of the lowest face that was tried, (110). In rev-vdW-DF2's tests of this slab with Cl, CO and an adatom, a finer k-mesh than the energies' moved an energy of adsorption by up to 0.03 eV (1.5%), a wider cell (where the site was the same) by 0.010 eV (0.6%), and more held layers by 0.06 eV (3.7%), where the percentages are of those energies' mean size.", "method": "Plane-wave PAW DFT in our DFT code. rev-vdW-DF2 made the structures and vibrations, from starts that learned potentials proposed, and r²SCAN+rVV10, optB88-vdW and RPBE are single points on those structures. optB88-vdW is close kin to rev-vdW-DF2, so their agreement shows little, and RPBE has no dispersion, so it binds large fragments too weakly. A star marks what is adsorbed. Each fragment is alone in its cell on a clean face, where a film that grows is crowded and rough. Energies are electronic, with no zero-point energy unless they say so. The slab is Mo84, with its lowest 42 atoms held, in a cell of 1.20 nm² by 25 Å, with a dipole correction. Its k-mesh is 2×2 shifted for structures and 3×3 shifted for energies, which are extrapolated from a Gaussian smearing of 0.2 eV. Each energy had a search for lower electronic states. rev-vdW-DF2's also tested for a magnet, and the other methods have spin only where it found one. Wavenumbers are with the slab held still, so by the reduced mass the stretch of a bond to one of its atoms is too low, by up to about half where that atom is much the lighter. Reactants and products are each at their lowest found, and apart, from runs that aren't among those timed here. Atoms count as bonded within 1.22 times the sum of their covalent radii plus 0.1 Å, and hollows of different stacking aren't told apart.", "search": "The learned potential PET-MAD began 18 scans and 40 guesses with the bonds half made, and refined the lowest, which it also tried at 24 other places. Another learned potential climbed from 32 copies of the lowest tops. DFT tried 2 of the lowest paths, and a lower one may exist. Moves between sites and conformers are taken to be faster than the step. One calculator jumped between all these structures, which is the likely cause of any warning on its trajectory's energy.", "known_errors": ["Against 15 barriers of small molecules on Ru, Rh, Ir and NiAl, derived from measurements (three are those of functionals that match molecular beams, one of them RPBE), the mean absolute error was 0.41 eV (46% of the mean size) in rev-vdW-DF2, 0.50 (55%) in r²SCAN+rVV10, 0.35 (39%) in optB88-vdW and 0.16 (18%) in RPBE. On average rev-vdW-DF2 put the 7 from the gas 0.56 eV (77%) too low, the 5 splittings on the surface 0.29 eV (31%) too low and the 3 recombinations 0.28 eV (22%) too high. In rev-vdW-DF2, 29 differences between them of over 0.2 eV (0.87 on average) were 58% off, and 86% had the right sign. So rev-vdW-DF2 missed our pass mark (0.2 eV and 25%, with differences under 50% off and 85% right in sign). RPBE met it. Trends between faces are barely tested. No measured case had a halogen, a precursor or a large ligand, or was on Mo or a silicide.", "A random 162 steps were searched again on PET-MAD alone, about three times as hard and from another seed. In rev-vdW-DF2 its top was over 0.1 eV lower (about 14% of a typical barrier) in 24, and that much higher in 11. Only 10 of the lower ones were converged saddles that lead to the products, and those were at most 0.5 eV lower.", "As a test of the program alone, VASP made r²SCAN+rVV10 single points on the same structures for 1099 steps of smaller fragments without spin. Its barriers differed from our DFT code's by a mean 0.004 eV (0.6% of their mean size), and by at most 0.03."], "outcome": "The top is a saddle that was converged on DFT's forces, with a negative curvature along its mode. DFT relaxations from its two sides gave the structures before and after it. Those could stop at 0.05 eV/Å, so either may be a shelf and no true minimum.", "top_above_the_reactants_eV": {"rev-vdW-DF2": 0.55, "r²SCAN+rVV10": 0.56, "optB88-vdW": 0.57, "RPBE": 0.58, "range": "0.03 eV, 5% of their mean size (0.02 eV without RPBE)"}, "reaction_energy_eV": {"rev-vdW-DF2": -0.66, "r²SCAN+rVV10": -0.75, "optB88-vdW": -0.54, "RPBE": -0.45, "range": "0.30 eV, 50% of their mean size (0.21 eV without RPBE)", "signs": "agree"}, "rates": {"about": "By transition-state theory, at kT/h over the highest in free energy of the top and the two sides, with no tunnelling, diffusion or count of equivalent paths. Where two fragments meet, a constant is per site, and is to be multiplied by both coverages. The adsorbate's atoms vibrate harmonically on a rigid slab, with imaginary modes and those under 50 cm⁻¹ raised to that, which understates the entropy of what is loosely bound.", "°C": [200, 300, 400], "forward": {"rev-vdW-DF2_zero_point_change_to_the_top_eV": -0.07, "rev-vdW-DF2_prefactor_over_the_top_at_300_°C_per_s": "6.6e+12", "log10_rate_constant_per_s": {"rev-vdW-DF2": [7.6, 8.5, 9.2], "r²SCAN+rVV10": [7.5, 8.5, 9.2], "optB88-vdW": [7.4, 8.4, 9.1], "RPBE": [7.3, 8.3, 9.0], "range": [0.3, 0.2, 0.2], "range_without_RPBE": [0.2, 0.1, 0.1]}}, "backward": {"rev-vdW-DF2_zero_point_change_to_the_top_eV": 0.05, "rev-vdW-DF2_prefactor_over_the_top_at_300_°C_per_s": "6.2e+12", "log10_rate_constant_per_s": {"rev-vdW-DF2": [-0.7, 1.7, 3.4], "r²SCAN+rVV10": [-1.7, 0.9, 2.6], "optB88-vdW": [0.5, 2.6, 4.1], "RPBE": [1.2, 3.3, 4.7], "range": [2.9, 2.4, 2.1], "range_without_RPBE": [2.2, 1.7, 1.5]}}}, "in_rev-vdW-DF2": {"apart": {"CHCHCC*": "C to 4 Mo (×2); C to 1 Mo; C to 3 Mo", "C2H2*": "C to 4 Mo (×2)", "C2*": "C to 4 Mo (×2)"}, "along_the_path": {"before": {"eV_against_the_top_on_the_structures_mesh": -0.54, "parting_C2–C3_Å": 1.47, "bonded": "C to 4 Mo (×2); C to 1 Mo; C to 3 Mo"}, "top": {"eV_against_the_top_on_the_structures_mesh": 0.0, "parting_C2–C3_Å": 1.86, "bonded": "C to 4 Mo (×2); C to 2 Mo (×2)"}, "after": {"eV_against_the_top_on_the_structures_mesh": -0.75, "parting_C2–C3_Å": 2.86, "bonded": "C to 4 Mo (×2); C to 2 Mo (×2)"}}, "at_the_top": {"bonds_to_the_slab_Å": {"C1–Mo(s)": [2.13, 2.18, 2.18, 2.25], "C2–Mo(s)": [2.19, 2.25, 2.4, 2.43], "C3–Mo(s)": [2.14, 2.43], "C5–Mo(s)": [2.12, 2.26]}, "own_bonds_Å": {"C1–C2": 1.42, "C2–C3": 1.86, "C3–H4": 1.11, "C3–C5": 1.41, "C5–H6": 1.1}, "bader_charge_e": -2.27, "bader_charges_e": {"C1": -0.85, "C2": -0.64, "C3": -0.36, "H4": 0.04, "C5": -0.48, "H6": 0.03}, "work_function_eV": {"clean": 4.27, "with_it": 4.17}, "d_band_centre_of_the_bonded_atoms_when_clean_eV": -0.17, "largest_move_of_a_slab_atom_Å": 0.18, "wavenumbers_cm-1": "368i 213 352 381 409 436 450 472 487 584 635 790 962 1124 1134 1171 2850 2970", "structure_Å": "C1 0.00 0.00 0.45; C2 -1.21 -0.73 0.64; C3 -0.64 -2.31 1.43; H4 -1.21 -2.68 2.31; C5 0.77 -2.36 1.44; H6 1.26 -2.85 2.30; Mo(s) -0.54 -0.78 -1.51; Mo(s) 1.23 1.32 -0.68; Mo(s) -1.40 1.62 0.06; Mo(s) 1.90 -1.16 0.11; Mo(s) -3.16 -0.21 -0.66; Mo(s) -2.24 -2.57 0.03; Mo(s) 0.33 -3.26 -0.58"}}, "run_times": ["a search for a fragment's poses with the learned potential PET-MAD (90 atoms): 463 s on 16 vCPUs (AMD EPYC).", "a search for a step's saddles with the learned potential PET-MAD (90 atoms): 310 s on 16 vCPUs (AMD EPYC).", "rev-vdW-DF2 search for a saddle and its ends in our DFT code, with the learned potential PET-MAD choosing the steps (90 atoms): 1,154 s on 16 vCPUs (AMD EPYC).", "rev-vdW-DF2 relaxation of a slab in our DFT code (84 atoms): 71 s on 16 vCPUs (Intel Xeon).", "rev-vdW-DF2 single point on a slab in our DFT code, with a search for lower electronic states, 3 runs (84 to 90 atoms): 55 to 1,244 s each on 16 vCPUs (AMD EPYC, Intel Xeon).", "r²SCAN+rVV10 single point on a slab in our DFT code, with a search for lower electronic states, 2 runs (84 to 90 atoms): 183 to 218 s each on 16 vCPUs (AMD EPYC).", "optB88-vdW single point on a slab in our DFT code, with a search for lower electronic states, 2 runs (84 to 90 atoms): 81 to 111 s each on 16 vCPUs (AMD EPYC, Intel Xeon).", "RPBE single point on a slab in our DFT code, with a search for lower electronic states, 2 runs (84 to 90 atoms): 108 to 168 s each on 16 vCPUs (Intel Xeon).", "searches for saddles and their ends with a learned potential, and not DFT (90 atoms): 30 s on one shared H100.", "rev-vdW-DF2 force constants of an adsorbate by finite differences in our DFT code (90 atoms): 715 s on 16 vCPUs (AMD EPYC)."]}